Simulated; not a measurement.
{"formula": "Ca3Cu7Zn2", "space_group": "R-3m", "property": "relaxed structure and formation energy", "method": {"name": "r²SCAN", "program": "dft", "known_error": "On alloys and other crystals with few anions or none in our tests, it missed measured formation enthalpies by 0.05 eV per atom and volumes by 1.5% on average. Its competing phases and elements may have used any of our builds. Put on one zero, their energies agreed within 0.13 meV per atom in nine of ten, but about one magnetic run in fifty ended in another state."}, "notes": ["A learned potential took the relaxation's first steps, and DFT finished it. No distortion of lower symmetry was looked for, except any that an order of spins or orbitals brings, so the crystal may be unstable against one.", "The hull is built from a list of measured and predicted phases of these elements, in the same method. Most of those were relaxed by a learned potential and then loosely by DFT, which in a few left the potential's cell as it was.", "In our tests the cohesive energies of 22 transition metals missed by 0.4 eV per atom on average, and a compound carries its elements' errors in proportion.", "The states at the Fermi level are averaged over about 0.1 eV.", "A label such as Ca1 counts that element's sites, in the structure's order.", "The formation energy is relative to fcc Ca, fcc Cu and hcp Zn.", "Our list of phases has no other structure of this formula, so none was compared."], "values": {"formation_energy_eV_per_atom": -0.146, "energy_above_hull_meV_per_atom": 22, "cohesive_energy_eV_per_atom": 3.18, "band_gap_eV": 0.0, "states_at_fermi_level_per_eV_per_atom": 0.51, "unenhanced_sommerfeld_coefficient_mJ_per_K2_per_mol_of_atoms": 1.21, "density_g_per_cm3": 5.92, "volume_Å3_per_atom": 16.26, "magnetic_order": "none", "dimensions_of_bonding": 3, "is_polar": false, "nearest_neighbours_Å": {"Cu–Zn": 2.51, "Cu–Cu": 2.56, "Ca–Cu": 3.0, "Ca–Zn": 3.0}, "neighbours": {"Ca1": "6 Zn at 3.00 Å, 12 Cu at 3.31 Å and 2 Ca at 3.55 Å", "Ca2": "12 Cu (6 at 3.00, 3 at 3.06 and 3 at 3.15 Å) and 4 Ca (3 at 3.25 and 1 at 3.55 Å)", "Cu1": "6 Cu at 2.59 Å and 6 Ca at 3.06 Å [icosahedron]", "Cu2": "2 Zn at 2.51 and 2.56 Å, 5 Cu (2 at 2.56, 1 at 2.59 and 2 at 2.63 Å) and 5 Ca (2 at 3.00, 1 at 3.15 and 2 at 3.31 Å) [icosahedron]", "Zn": "6 Cu (3 at 2.51 and 3 at 2.56 Å), 3 Ca at 3.00 Å and 3 Zn at 3.00 Å"}, "lowest_mixture_of_other_formulas": [{"formula": "CaCu5", "space_group": "P6/mmm", "share_of_atoms": 0.5, "formation_energy_eV_per_atom": -0.115, "structure_is_from": "the Materials Project"}, {"formula": "Ca3Cu4Zn2", "space_group": "C2/m", "share_of_atoms": 0.375, "formation_energy_eV_per_atom": -0.188, "structure_is_from": "OQMD"}, {"formula": "CaZn2", "space_group": "Imma", "share_of_atoms": 0.125, "formation_energy_eV_per_atom": -0.318, "structure_is_from": "the Materials Project"}], "energy_above_that_mixture_meV_per_atom": 22}, "structure": {"cell": {"a": 5.195, "c": 25.053}, "sites": [["Ca", "3a", 0, 0, 0], ["Ca", "6c", 0, 0, 0.1415], ["Cu", "3b", 0, 0, 0.5], ["Cu", "18h", 0.1645, 0.8355, 0.4151], ["Zn", "6c", 0, 0, 0.3315]], "relaxed_in": "r²SCAN", "before_relaxation": {"source": "a calculated one from the Alexandria database", "space_group": "R-3m", "cell": {"a": 5.27, "c": 25.279}, "sites": [["Ca", "3a", 0, 0, 0], ["Ca", "6c", 0, 0, 0.1411], ["Cu", "3b", 0, 0, 0.5], ["Cu", "18h", 0.1651, 0.8349, 0.4153], ["Zn", "6c", 0, 0, 0.332]]}}, "notes_on_the_results": {"notes": ["The relaxed crystal is itself among the listed phases, one from Alexandria.", "No lower state came from starting with parallel or opposed spins."]}, "run_times": {"relaxation_and_ground_state": ["The learned potential PET-MAD, first guess at the structure, which DFT may not use (12 atoms): 11 s on 4 vCPUs (AMD EPYC).", "r²SCAN single point, 9 runs (12 atoms): from 5 s (196 k-points, light settings) to 45 s (196 k-points, spin-polarised, light settings) on 4 vCPUs, summing to 3.8 min.", "r²SCAN single point, 3 runs (24 atoms, spin-polarised, light settings): from 15 s (98 k-points) to 24 s (100 k-points) on 16 vCPUs (AMD EPYC), summing to 63 s.", "r²SCAN relaxation (12 atoms, 196 k-points, 5 steps): 14 s on 16 vCPUs (AMD EPYC).", "r²SCAN single point with band energies (12 atoms, 256 k-points, bands at 150 k-points): 14 s on 16 vCPUs (Intel Xeon).", "Together these used 40 vCPU-minutes."]}}